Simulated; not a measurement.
{"property": "core-level binding energies and their shifts (XPS)", "surface": "fluorinated monoclinic HfO₂(-111), with 18.3 F per nm²", "species": "benzotriazole (benzotriazole), adsorbed whole. 2 of its N are each bonded to 1 Hf of the surface. Within the slab 2 Hf–F bonds opened.", "structure_from": "r²SCAN+rVV10 in our DFT code relaxed it, after a search with a learned potential. It's the lowest structure found in which the adsorbate stays whole, and its reactions, which may lead lower, weren't searched for. In that functional it lies at -1.72 eV from the clean slab and the free adsorbate.", "series": ["Core levels after adsorption of aromatic rings on fluorinated monoclinic HfO₂(-111), with 18.3 F per nm², changing the ring", "Core levels after adsorption of benzotriazole on monoclinic HfO₂(-111), changing how the surface is ended"], "slab": "The slab was cut from the bulk crystal, with 3 trilayers, of which the lowest is held. Some of the top layer's O were each exchanged for two F, at places that were sought with the learned potential PET-MAD and ranked in r²SCAN+rVV10. That layer is an oxyfluoride, with about a quarter of the F below the surface. Its back has the same ending, which is held too. Here its cell has 48 F, 36 Hf, 48 O, 6 C, 3 N and 5 H in all, on 1.31 nm², which makes 0.76 of the added species per nm². The clean face is metastable, as a rearranged form of a slab of 132 atoms lies about 2.0 eV lower in r²SCAN+rVV10.", "definition": "A binding energy is the energy that takes one electron out of that atom's core shell, with the other electrons relaxed and the nuclei held, as in the main line of an X-ray photoelectron spectrum (XPS). It counts from the clean face's vacuum level, with the substrate's own lines held where they are on the clean face, as spectra are aligned in practice. A measured spectrum counts from the sample's Fermi level, and so lies several eV lower, so it's the distances between the lines here, the substrate's included, that compare with one. A shift is this line less the other, so that a positive one is a higher binding energy. Its initial-state part is the change in the depth of the shell's Kohn–Sham level without a hole, and its final-state part is the rest, which is negative where the hole is better screened. Satellites, multiplets and vibrations are left out.", "method": "Plane-wave PAW DFT in VASP 6.6.1, in r²SCAN, HSE06 and PBEsol, all on that one structure, with a cutoff of 450 eV, real-space projectors, Gaussian smearing of 0.05 eV, the Γ point, and the Coulomb kernel cut off across the vacuum. The PAW files are F, Hf_sv_GW, O, C, N_GW and H. Each energy is the difference of two self-consistent total energies, with and without the hole (ΔSCF). The hole is spherical and has no spin, and the rest of the core is frozen. The runs have no spin. The electron leaves the slab. Our own classical correction turns the thin slab, with a hole in every cell, into a thick solid with one hole. It treats the hole as a charge in a layered dielectric (after Komsa and Pasquarello, Phys. Rev. Lett. 110, 095505, 2013), whose permittivity is the slab's own answer to a field in r²SCAN. With a hole the bands' fillings are held, with few or no empty bands, so VASP's warnings of too few bands and of their order are expected. The energy is minimised until a step gains under 3 meV, or for at most 16 steps (twice, if those still gain over 30), in PBEsol from the ground state's orbitals, and then in each other functional from the last one's. That aims at the state which grows out of the ground state, though where the hole pulls an empty level down, electrons can drift into it. Charges are Bader's, from critic2, and count the hole's own. They're only a rough guide to a shift, since a hole makes its atom's basin swell, and the border between two atoms of one element moves easily. So a species' gain of Bader electrons overstates what the hole draws from the slab, most of all where its atom is bonded to the surface. A bond here is a distance within about 0.4 Å of the sum of two covalent radii.", "scale": "The calculation gives only differences, so each functional is made to match one measured line of each element, which no shift depends on: N 1s at 405.52 eV in NH3 gas (as given by Jana and Herbert, 2023); C 1s at 290.84 eV in CH4 gas (as given by Wang and Chong, 2025); Hf 4f7/2 at 14.2 eV from the Fermi level in hafnium (as given by the X-Ray Data Booklet), with HSE06 made to match r²SCAN on HfCl4 gas instead; F 1s at 694.31 eV in HF gas (as given by Beach, 1985); O 1s at 539.9 eV in H2O gas (as given by Ozaki et al., 2016). ", "known_errors": "Our lab check was on OH, water and small molecules on oxides, half of them on TiO₂. r²SCAN missed 14 measured shifts between two lines of one element in one sample by 0.30 eV on average, or 11% of their mean size (HSE06 by 0.31 eV and PBEsol by 0.29 eV), and by 1.1 at most, and had the right sign in 14 of the 14 of 0.2 eV or more. It missed 4 distances between lines of unlike elements by 0.34 eV on average, or 0.16% (HSE06 by 0.26 eV and PBEsol by 0.53 eV), and by 0.5 at most. That met our own marks. It had no case like this one, with such a species on this sort of substrate, so these values' errors may be larger. A transition metal's own line in a compound is less sure: r²SCAN missed 6 measured shifts of Ti, Cr, Fe and Co between gases by 0.45 eV on average, or 18% (HSE06 by 0.30 eV). The scale of Hf is set in a metallic crystal, and carries over to other materials less well. On such scales r²SCAN's binding energies of gases were off from measurements by -0.1 to +0.1 eV for Sn, -1.2 to -0.3 eV for Ti, -1.1 to -0.3 eV for Cr, +0.3 to +0.4 eV for Fe and +0.2 to +0.9 eV for Co (at most 0.3%), and no other element was tested. A distance between such a line and another element's has that error too, and shifts between like compounds should be surer. On the molecules by which we chose the PAW files, r²SCAN's shifts differed on average from those of all-electron PySCF, whose whole core relaxes, by 0.04 eV for N (1%; 8 molecules; 0.02 eV in the final-state part alone), 0.05 eV for C (1%; 10 molecules; 0.03 eV in the final-state part alone), 0.04 eV for Hf (2%; 3 molecules; 0.25 eV in the final-state part alone), 0.03 eV for F (3%; 8 molecules; 0.01 eV in the final-state part alone) and 0.03 eV for O (2%; 8 molecules; 0.05 eV in the final-state part alone). In tests on a few insulators and semiconductors, a line moved by 0.03 eV on average and 0.16 at most with the holes twice as far apart, at the same coverage (21 holes, in PBEsol); by 0.03 eV on average and 0.10 at most with a thicker slab (9 holes, in PBEsol); by 0.01 eV on average and 0.08 at most with a finer k-mesh (15 holes, in PBEsol); by 0.03 eV on average and 0.13 at most with a cutoff of 600 eV and exact projectors (9 holes, in r²SCAN). Between our thin slabs of one compound, the distance of the substrate's own lines from each other varies by up to about 0.4 eV (0.7 in SrTiO₃). No shift of a surface species from a free molecule was checked against measurements, and such a one also has the error of the face's vacuum level. The lines are for this coverage, and include the field of the species in the other cells. In three PBEsol tests outside metals, a quarter of the coverage moved a line by 0.14 to 0.37 eV, or 14 to 27% of the species' change to the vacuum level. A line also depends on its structure: bonds 0.02 Å shorter moved one molecule's Hf 4f by 0.22 eV.", "substrate": {"about": "Its own lines are of a hole on one atom near the clean slab's middle, which is only 5 Å under its outermost atoms, moved by their initial-state shifts to the mean of that element's atoms there.", "binding_energy_eV": {"Hf 4f7/2": {"r²SCAN": 23.8, "HSE06": 23.9, "PBEsol": 23.3}, "O 1s": {"r²SCAN": 537.84, "HSE06": 537.95, "PBEsol": 537.83}}, "standard_deviation_of_those_atoms'_levels_in_r²SCAN_eV": {"Hf": 0.08, "O": 0.21}, "electronic_permittivity_in_the_slab's_middle_in_r²SCAN": 4.4, "change_of_the_vacuum_level_from_the_clean_face's_in_r²SCAN_eV": -1.58}, "lines": [{"line": "N 1s", "atom": "N1", "which_is": "N in benzotriazole, bonded to 2 N, and to Hf of the surface", "atoms_like_it_with_itself": 1, "bond_lengths_ang": {"N": [1.3, 1.32], "surface Hf": [2.55]}, "height_over_the_clean_face's_outermost_heavy_atom_ang": -0.2, "binding_energy_eV": {"r²SCAN": 407.99, "HSE06": 408.15, "PBEsol": 407.98}, "shifts": [{"from": "free benzotriazole's N bonded to 2 N", "eV": {"r²SCAN": 1.83, "HSE06": 1.85, "PBEsol": 1.76}, "initial-state_part_in_r²SCAN_eV": 3.25, "final-state_part_in_r²SCAN_eV": -1.42}], "in_r²SCAN": {"bader_charge_without_and_with_the_hole_e": [-0.12, -0.42], "species'_gain_of_bader_electrons_with_the_hole": 0.16, "correction_for_the_hole's_images_already_included_eV": 2.82}}, {"line": "C 1s", "atom": "C2", "which_is": "C in benzotriazole, bonded to N and 2 C", "atoms_like_it_with_itself": 2, "bond_lengths_ang": {"N": [1.36], "C": [1.4, 1.41]}, "height_over_the_clean_face's_outermost_heavy_atom_ang": 1.1, "binding_energy_eV": {"r²SCAN": 292.74, "HSE06": 292.84, "PBEsol": 292.75}, "shifts": [{"from": "free benzotriazole's C bonded to N and 2 C (the one at 291.17 eV in r²SCAN, 1.38, 1.40 and 1.41 Å from its heavy neighbours)", "eV": {"HSE06": 1.61, "PBEsol": 1.46}, "initial-state_part_in_r²SCAN_eV": 2.69, "final-state_part_in_r²SCAN_eV": -1.12}], "in_r²SCAN": {"bader_charge_without_and_with_the_hole_e": [0.46, -0.78], "species'_gain_of_bader_electrons_with_the_hole": 0.14, "range_of_the_like_atoms'_initial-state_shifts_from_this_one_eV": [0.0, 0.29], "correction_for_the_hole's_images_already_included_eV": 2.86}}, {"line": "N 1s", "atom": "N3", "which_is": "N in benzotriazole, bonded to N and C, and to Hf of the surface", "atoms_like_it_with_itself": 1, "bond_lengths_ang": {"N": [1.3], "C": [1.36], "surface Hf": [2.31]}, "height_over_the_clean_face's_outermost_heavy_atom_ang": -0.1, "binding_energy_eV": {"r²SCAN": 407.17, "HSE06": 407.32, "PBEsol": 407.18}, "shifts": [{"from": "free benzotriazole's N bonded to N and C", "eV": {"r²SCAN": 1.99, "HSE06": 2.01, "PBEsol": 1.92}, "initial-state_part_in_r²SCAN_eV": 3.43, "final-state_part_in_r²SCAN_eV": -1.44}], "in_r²SCAN": {"bader_charge_without_and_with_the_hole_e": [-0.73, -0.82], "species'_gain_of_bader_electrons_with_the_hole": 0.18, "correction_for_the_hole's_images_already_included_eV": 2.77}}, {"line": "N 1s", "atom": "N4", "which_is": "N in benzotriazole, bonded to H, N and C", "atoms_like_it_with_itself": 1, "bond_lengths_ang": {"H": [1.01], "N": [1.32], "C": [1.36]}, "height_over_the_clean_face's_outermost_heavy_atom_ang": 0.9, "binding_energy_eV": {"r²SCAN": 408.49, "HSE06": 408.59, "PBEsol": 408.43}, "shifts": [{"from": "free benzotriazole's N bonded to H, C and N", "eV": {"r²SCAN": 1.56, "HSE06": 1.62, "PBEsol": 1.45}, "initial-state_part_in_r²SCAN_eV": 2.76, "final-state_part_in_r²SCAN_eV": -1.2}], "in_r²SCAN": {"bader_charge_without_and_with_the_hole_e": [-0.81, -0.95], "species'_gain_of_bader_electrons_with_the_hole": 0.15, "correction_for_the_hole's_images_already_included_eV": 2.82}}, {"line": "C 1s", "atom": "C5", "which_is": "C in benzotriazole, bonded to H and 2 C", "atoms_like_it_with_itself": 4, "bond_lengths_ang": {"H": [1.08], "C": [1.38, 1.4]}, "height_over_the_clean_face's_outermost_heavy_atom_ang": 1.7, "binding_energy_eV": {"r²SCAN": 291.69, "HSE06": 291.75, "PBEsol": 291.69}, "shifts": [{"from": "free benzotriazole's C bonded to H and 2 C (the mean of 4 such atoms, at 290.61 eV in r²SCAN, which lie from 290.48 to 290.77)", "eV": {"r²SCAN": 1.08, "HSE06": 1.1, "PBEsol": 1.0}, "initial-state_part_in_r²SCAN_eV": 2.05, "final-state_part_in_r²SCAN_eV": -0.97}], "in_r²SCAN": {"bader_charge_without_and_with_the_hole_e": [0.05, -1.21], "species'_gain_of_bader_electrons_with_the_hole": 0.1, "range_of_the_like_atoms'_initial-state_shifts_from_this_one_eV": [-0.12, 0.14], "correction_for_the_hole's_images_already_included_eV": 2.94}}, {"line": "Hf 4f7/2", "atom": "Hf6", "which_is": "surface Hf bonded to 4 F and 4 O, and to N of the species", "atoms_like_it_with_itself": 1, "bond_lengths_ang": {"F": [2.04, 2.12, 2.17, 2.25], "O": [2.1, 2.16, 2.21, 2.3], "species N": [2.55]}, "height_over_the_clean_face's_outermost_heavy_atom_ang": -2.5, "binding_energy_eV": {"r²SCAN": 24.86, "HSE06": 24.99, "PBEsol": 24.3}, "shifts": [{"from": "the substrate's own line", "eV": {"r²SCAN": 1.06, "HSE06": 1.1, "PBEsol": 1.0}, "initial-state_part_in_r²SCAN_eV": 1.01, "final-state_part_in_r²SCAN_eV": 0.05}], "in_r²SCAN": {"bader_charge_without_and_with_the_hole_e": [2.73, 2.87], "correction_for_the_hole's_images_already_included_eV": 2.41}}, {"line": "F 1s", "atom": "F7", "which_is": "surface F bonded to Hf", "atoms_like_it_with_itself": 2, "bond_lengths_ang": {"Hf": [1.9]}, "height_over_the_clean_face's_outermost_heavy_atom_ang": -0.4, "binding_energy_eV": {"r²SCAN": 691.09, "HSE06": 691.08, "PBEsol": 691.01}, "in_r²SCAN": {"bader_charge_without_and_with_the_hole_e": [-0.67, 0.05], "range_of_the_like_atoms'_initial-state_shifts_from_this_one_eV": [0.0, 0.23], "correction_for_the_hole's_images_already_included_eV": 2.5}}, {"line": "Hf 4f7/2", "atom": "Hf8", "which_is": "surface Hf bonded to 3 O and 4 F, and to N of the species", "atoms_like_it_with_itself": 1, "bond_lengths_ang": {"O": [1.96, 2.04, 2.24], "F": [2.03, 2.04, 2.11, 2.52], "species N": [2.31]}, "height_over_the_clean_face's_outermost_heavy_atom_ang": -2.2, "binding_energy_eV": {"r²SCAN": 24.52, "HSE06": 24.64, "PBEsol": 23.99}, "shifts": [{"from": "the substrate's own line", "eV": {"r²SCAN": 0.72, "HSE06": 0.74, "PBEsol": 0.69}, "initial-state_part_in_r²SCAN_eV": 0.53, "final-state_part_in_r²SCAN_eV": 0.19}], "in_r²SCAN": {"bader_charge_without_and_with_the_hole_e": [2.69, 2.87], "correction_for_the_hole's_images_already_included_eV": 2.45}}, {"line": "Hf 4f7/2", "atom": "Hf9", "which_is": "surface Hf bonded to 4 F and 4 O", "atoms_like_it_with_itself": 2, "bond_lengths_ang": {"F": [1.91, 2.12, 2.18, 2.26], "O": [2.1, 2.16, 2.18, 2.3]}, "height_over_the_clean_face's_outermost_heavy_atom_ang": -2.2, "binding_energy_eV": {"r²SCAN": 24.7, "HSE06": 24.81, "PBEsol": 24.14}, "shifts": [{"from": "the substrate's own line", "eV": {"r²SCAN": 0.89, "HSE06": 0.91, "PBEsol": 0.84}, "initial-state_part_in_r²SCAN_eV": 0.56, "final-state_part_in_r²SCAN_eV": 0.33}], "in_r²SCAN": {"bader_charge_without_and_with_the_hole_e": [2.73, 2.93], "correction_for_the_hole's_images_already_included_eV": 2.39}}], "agreement_of_the_functionals": {"shifts_whose_sign_they_agree_on": 8, "shifts_whose_sign_they_disagree_on": 0, "their_mean_span": "0.10 eV, or 8% of the shifts' mean size"}, "clean_face's_top_atoms'_binding_energies_in_r²SCAN_eV": ["F bonded to Hf, 0.0 Å deep: 690.96", "Hf bonded to 5 F and 3 O, 1.8 Å deep: 24.59", "F bonded to 2 Hf, 0.9 Å deep: 692.22", "F bonded to 3 Hf, 1.4 Å deep: 693.89", "Hf bonded to 5 F and 4 O, 2.1 Å deep: 25.17", "Hf bonded to 3 O and 4 F, 2.2 Å deep: 24.73", "Hf bonded to 3 F and 4 O, 2.7 Å deep: 24.60"], "structure": {"about": "In Å, with z along the outward normal. The atoms with lines are numbered, and the rest of the species and the slab's nearest atoms follow.", "cell_ang": [[11.87, 0.0, 0.0], [-4.945, 11.033, 0.0], [0.0, 0.0, 26.0]], "atoms": ["N1 0.00 0.00 0.00", "C2 1.29 1.11 1.34", "N3 1.17 0.56 0.10", "N4 -0.65 0.15 1.14", "C5 2.32 1.87 1.91", "Hf6 -0.79 -0.87 -2.26", "F7 2.27 -6.74 -0.14", "Hf8 2.29 0.74 -1.91", "Hf9 -0.92 -4.27 -1.99", "C 2.08 2.35 3.18", "C 0.87 2.08 3.87", "C -0.15 1.33 3.31", "C 0.09 0.86 2.02", "H 2.83 2.96 3.67", "H 0.74 2.49 4.86", "H -1.08 1.14 3.83", "H -1.64 -0.08 1.14", "H 3.24 2.08 1.39", "Hf 1.49 -6.61 -1.87", "F -1.21 -5.19 -0.34", "O 1.87 2.63 -1.64", "F 3.73 0.18 -0.58", "O 2.25 0.31 -3.90", "F 1.27 -1.03 -1.78", "F -2.25 -0.60 -0.85", "O -2.40 0.13 -3.16", "O 1.08 -4.70 -1.52", "F 4.22 1.23 -2.62", "F -0.56 -2.56 -0.79", "O 0.17 1.03 -2.59", "O -0.51 -6.26 -2.71", "F -2.17 -2.50 -2.64", "O 0.31 -2.76 -2.97", "F -2.99 -4.91 -2.12", "O -0.44 -0.76 -4.44", "O -1.28 -4.37 -4.26", "F -3.30 1.26 0.28", "F 3.46 -1.46 -2.32", "F -0.74 2.40 -0.31", "F 3.53 -6.25 -2.33", "F 0.25 -8.10 -1.16", "F 2.56 -8.56 -2.12"]}, "run_times": ["the ground state of a slab in VASP, in PBEsol and then r²SCAN and then HSE06, with its answer to a field (146 atoms): 5,247 s on 16 vCPUs (Intel Xeon).", "a core hole of a slab in VASP, in PBEsol and then r²SCAN and then HSE06, 9 runs (146 atoms): 2,289 to 4,377 s each on 16 vCPUs (AMD EPYC, Intel Xeon)."]}